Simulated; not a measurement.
{"formula": "Fe2VS3", "space_group": "P2_1/m", "property": "magnetic ground state among collinear orders", "method": {"name": "r²SCAN+rVV10", "program": "dft", "known_error": "On insulators without a U in our tests, it told rightly whether a magnet has a net moment or is an antiferromagnet in 124 of 135, missed measured ordered moments by 0.4 μB on average, and gave an order to 9 of 22 that really have none. Its competing phases and elements may have used any of our builds. Put on one zero, their energies agreed within 0.13 meV per atom in nine of ten, but about one magnetic run in fifty ended in another state."}, "notes": ["The moments are spins alone, and a site's is that within a sphere whose radius is about 0.4 of its atom's shortest bond.", "A label such as Fe1 counts that element's sites, in the structure's order.", "r²SCAN's large moments can open a gap in a chalcogenide or pnictide of Fe, Co or Ni that is really a metal, as FeSe is, though a real gap may also be over twice as wide.", "r²SCAN puts the magnetic metals Cr, Fe and Co too low in energy beside many of their compounds, so this crystal's energy above the hull may be too high."], "caution": "Some of these results are doubtful; see the notes after them.", "structure": {"cell": {"a": 6.791, "b": 3.439, "c": 9.193, "beta": 97.53}, "sites": [["Fe", "2e", 0.063, 0.25, 0.4284], ["Fe", "2e", 0.6236, 0.25, 0.0847], ["V", "2e", 0.2306, 0.25, 0.7107], ["S", "2e", 0.5599, 0.25, 0.8334], ["S", "2e", 0.7172, 0.25, 0.4771], ["S", "2e", 0.9455, 0.25, 0.1781]], "relaxed_in": "r²SCAN+rVV10", "starting_structure": "a guess, made by putting other elements into a known structure and scaling its cell"}, "values": {"magnetic_order": "antiferromagnetic", "kind_of_order_is_decided_in_this_method": true, "net_moment_μB_per_formula_unit": 0.0, "site_moments_μB": {"Fe1": [2.94, -2.94], "Fe2": [2.93, -2.93], "V": [1.61, -1.61], "S1": [0.06, -0.06], "S2": [0.09, -0.09], "S3": [0.11, -0.11]}, "list_of_orders": [{"order": "the ground state's order (spins opposed in none of the Fe1–Fe1 pairs at 2.40 Å, all of the Fe2–V pairs at 2.66 Å, all of the Fe1–V pairs at 2.72 Å, all of the Fe2–Fe2 pairs at 2.78 Å, all of the Fe1–Fe2 pairs at 5.31 Å and none at 5.32 Å)", "energy_meV_per_magnetic_atom": -35}, {"order": "spins opposed in none of the Fe1–Fe1 pairs at 2.40 Å, all of the Fe2–V pairs at 2.66 Å, all of the Fe1–V pairs at 2.72 Å, all of the Fe2–Fe2 pairs at 2.78 Å, none of the Fe1–Fe2 pairs at 5.31 Å and none at 5.32 Å", "energy_meV_per_magnetic_atom": -35}, {"order": "spins opposed in none of the Fe1–Fe1 pairs at 2.40 Å, all of the Fe2–V pairs at 2.66 Å, all of the Fe1–V pairs at 2.72 Å, none of the Fe2–Fe2 pairs at 2.78 Å, all of the Fe1–Fe2 pairs at 5.31 Å and none at 5.32 Å", "energy_meV_per_magnetic_atom": -1.2}, {"order": "Fe opposed to V (spins opposed in none of the Fe1–Fe1 pairs at 2.40 Å, all of the Fe2–V pairs at 2.66 Å, all of the Fe1–V pairs at 2.72 Å, none of the Fe2–Fe2 pairs at 2.78 Å, none of the Fe1–Fe2 pairs at 5.31 Å and none at 5.32 Å)", "energy_meV_per_magnetic_atom": 0}, {"order": "spins opposed in all of the Fe1–Fe1 pairs at 2.40 Å, all of the Fe2–V pairs at 2.66 Å, all of the Fe1–V pairs at 2.72 Å, all of the Fe2–Fe2 pairs at 2.78 Å, none of the Fe1–Fe2 pairs at 5.31 Å and all at 5.32 Å", "energy_meV_per_magnetic_atom": 163}]}, "ground_state": {"method": "r²SCAN+rVV10", "program": "dft", "energy_above_hull_meV_per_atom": 78}, "notes_on_the_results": {"notes": ["By their coarse meshes of k-points, the list's energies can be several meV off.", "Spins are parallel out to 2.39 Å, and opposed in all of the Fe2–V pairs at 2.64 Å and in all of the Fe1–V pairs at 2.69 Å.", "This is the lowest state found from 49 collinear starts. The list's distances and energies, per Fe or V atom, are from rougher runs with fewer k-points, on the structure relaxed from parallel spins. With the two compared states relaxed and with the full k-points, this state lies 47 meV per Fe or V atom below the state that parallel spins led to. Some spins of a parallel start turned over by themselves, so there is no relaxed parallel state to compare with. The list leaves out further states, from +21 up. In the list, the state at 0 is a metal."]}}